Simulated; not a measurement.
{"formula": "TlSr2FeO5", "space_group": "Cmc2_1", "property": "refractive index and optical absorption", "method": {"name": "r²SCAN+U by independent particles, moved to HSE06's gap, without excitons, local fields, phonons or spin–orbit coupling", "program": "dft", "known_error": "We have no test on magnets, and in our tests on 54 other crystals with direct gaps over 1.2 eV, it missed the refractive index measured below the gap by 3% on average."}, "notes": ["In a magnet one shift for all transitions is crude, and those within an ion's own shell, which colour many such crystals, are missing. If p, d or f levels of Tl form a band edge, spin–orbit coupling mixes them, which can brighten a weak or forbidden transition, though not one that parity forbids, and can shrink the spread between polarisations.", "The onsets share the error of HSE06's gap. In our tests on 44 magnetic insulators of 3d metals, HSE06 missed the measured gap, mostly an edge of absorption, by 0.7 eV on average, and was usually too wide.", "The remaining notes are on the crystal's structure and ground state.", "In our tests on oxides, the gap in r²SCAN with a U missed measured ones by 0.5 eV on average, and was about as often too wide as too narrow.", "r²SCAN+U can choose the wrong magnetic order, or give one to a crystal that really has none."], "caution": "The crystal's structure or ground state is in some doubt; see the notes after the results.", "structure": {"cell": {"a": 3.397, "b": 14.554, "c": 10.352}, "sites": [["Tl", "4a", 0, 0.2167, 0], ["Sr", "4a", 0, 0.1172, 0.2977], ["Sr", "4a", 0, 0.1282, 0.7159], ["Fe", "4a", 0, 0.4923, 0.5265], ["O", "4a", 0, 0.0479, 0.9631], ["O", "4a", 0, 0.2876, 0.3554], ["O", "4a", 0, 0.2957, 0.6409], ["O", "4a", 0, 0.3792, -0.0078], ["O", "4a", 0, 0.5021, 0.2065]], "relaxed_in": "r²SCAN+U (U = 2.5 eV on Fe)", "starting_structure": "a calculated one from the Alexandria database"}, "values": {"refractive_index_at_long_wavelengths": 2.1, "electronic_permittivity": 4.42, "refractive_index_at_589_nm": 2.2, "refractive_index_at_589_nm_by_polarisation": {"along a": 2.25, "along b": 2.15, "along c": 2.19}, "birefringence_at_long_wavelengths": 0.099, "birefringence_at_589_nm": 0.105, "abbe_number": null, "onset_of_direct_absorption_at_1_per_μm_eV": 2.95, "onset_above_band_gap_eV": 0.26, "onset_of_direct_absorption_at_10_per_μm_eV": 3.71, "direct_absorption_at_589_nm_per_μm": 0, "efficiency_of_an_ideal_solar_cell_0.5_μm_thick_by_direct_absorption_percent": 5.1}, "ground_state": {"method": "r²SCAN+U", "program": "dft", "energy_above_hull_meV_per_atom": 30, "magnetic_order": "antiferromagnetic"}, "notes_on_the_results": {"notes": ["Every transition is moved up by 0.78 eV, which makes the least direct gap 2.72 eV, as in HSE06. That is also its band gap, to within 0.02 eV.", "The transition across r²SCAN+U's least direct gap is forbidden or nearly so: its Kane energy 2|p|²/m is under 0.01 eV. The first transition at that point whose mean Kane energy is 1 eV or more lies 1.73 eV higher.", "Some polarisation reaches 1 per μm at 2.88 eV, and at 3.16 eV all of them do, a spread of 0.28 eV. By axis, it is first reached at 3.16 eV along a, 2.88 eV along b and 2.97 eV along c.", "Up to 10 eV, the mean ε₂, smoothed by 0.1 eV, has peaks of 4.2 at 4.9 eV, 3.5 at 7.5 eV and 3.4 at 8.5 eV.", "The mean index rises by 0.0890 from 656 to 486 nm, for an Abbe number of 13.4, which doesn't count, since the crystal absorbs at or near those wavelengths.", "Sunlight (AM1.5G) offers 4.0 mA/cm² above the band gap of 2.70 eV, of which a film 500 nm thick on a mirror, with no reflection at its front, absorbs 2.3. With only the radiative loss of a perfect absorber with that gap, a film's efficiency would be 5.1%.", "The remaining notes are on the crystal's structure and ground state.", "The crystal's relaxation moved far from the starting structure."]}, "run_times": {"this_property": ["HSE06 single point with band energies (36 atoms, 12 k-points, bands at 7 k-points, spin-polarised): 2.0 min on 16 vCPUs (Intel Xeon).", "r²SCAN+U single point with independent-particle optics (36 atoms, 96 k-points, 327 bands, k·p interpolation between the k-points, spin-polarised): 7.1 min on 16 vCPUs (Intel Xeon).", "r²SCAN+U single point with independent-particle optics (36 atoms, 96 k-points, 1 k-point for the optics, 112 empty bands, spin-polarised): 2.8 min on 16 vCPUs (Intel Xeon).", "Together these used 3.2 vCPU-hours."]}}